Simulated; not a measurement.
{"series": "H on the dangling bonds in a stack of nitrided SiO₂ on Si(110)", "what_changes": "the site", "about": "These values are gathered from the members' own records, and the series may have further members that aren't given here. A pair of members is compared in the methods that have both. The methods disagree on it if two put it in opposite orders, each by more than any stated margin, and it's otherwise too close to tell if one is within that margin. Signs are counted likewise. A percentage is null where the mean size is within the margin. Agreement between methods doesn't show that they're right.", "quantities": [{"quantity": "the binding energy against the free atoms or radicals, in eV, with the Fermi level at mid-gap in Si", "methods_and_checks": ["Plane-wave PAW DFT, with waves that fade out about a cutoff of 510 eV and end at 561, the one k-point (¼, ¼, ¼) and 0.01 eV of Gaussian smearing. The meta-GGA r²SCAN and the screened hybrid HSE06 each relaxed all the atoms, at a fixed lattice. The learned potential PET-MAD proposed the forms. Each defect is in its lowest held charge, and a group such as OH is whole unless a note says otherwise. A layer's band edges are calculated apart, in the same functional on a k-mesh, and lined up by the potential at its inner atoms. They are the bulk material's, and lack a thin layer's confinement, though a monolayer's are those of the lone sheet. A crystal's have r²SCAN's shift from spin–orbit coupling, which nothing else has, and a glass's lie in the tails of its bands. Against 10 measured activation energies of H₂'s reaction with dangling bonds and of the H's loss, with zero-point terms, HSE06 was 0.35 eV off on average (16% of their size). That missed our marks, but beat predicting no change between like cases. The others' mean misses were: HISS 0.36 eV (17%), r²SCAN 0.39 eV (18%). At the Si and Ge of a channel, its barriers counted from H₂ in the gas were on average 0.33 eV too low (21%), and its energies to free an H atom 0.48 eV too high (18%). Some of the measured barriers count from H₂ dissolved in the oxide, which could move that first error by 0.1 eV (6%) either way. Those are all in Si, SiGe, SiC or SiO₂, and no other material's, passivant's or step's energy was checked. r²SCAN's anharmonic X–H stretches were on average 2.6% from 12 measured ones, some of them on free surfaces. That failed our check, as it did no better between like cases than predicting no change. Against 10 measured levels of dangling bonds at Si and SiC under SiO₂, HSE06 was 0.58 eV off on average (28% of the gap). That failed our check, as it did no better between like cases than predicting no change. On Si its +1/0 levels were on average 0.31 eV too low (28%), and its 0/−1 levels 0.13 eV too high (12%). On SiC those of a C adatom over a second-layer C, which may not be the measured centre, were 2.01 eV too high (62%). Against 46 measured levels of main-group defects in bulk crystals, placed in the middle of such stacks' channels, HSE06 gave a value for 43, and was 0.13 eV off on average (7% of the gap). That missed our marks, but beat predicting no change between like cases. Against 24 measured levels of transition metals placed likewise, HSE06 was 0.18 eV off on average (13% of the gap). That passed our check. Against 9 measured levels in insulators, which are less surely assigned, HSE06 gave a value for 7, and was 0.54 eV off on average (8% of the insulator's calculated gap), mostly too low. That missed our marks, but beat predicting no change between like cases. Against 36 measured valence offsets at insulators, HSE06 was 0.73 eV off on average (36% of their size), mostly too low. That missed our marks, but beat predicting no change between like cases. HSE06's isotropic hyperfine couplings were a median of 22% from 9 measured ones. That missed our marks, but beat predicting no change between like cases."], "members": [{"member": "a dangling bond on N, backed by two Si, at H131, 0.2 Å into the Si from interface 2, Si(110) under nitrided SiO₂", "note": "At mid-gap HSE06 has the charge +1 when bare, and 0 with the passivant. Bare: In HSE06's charge +1 and 0 every held start rebonded, so that the defect left the site at which it was made, or spread into the glass. A level to a charge that stayed includes that rearrangement, which needn't be undone when the carrier returns.", "HSE06": 3.39, "HISS": 3.48, "r²SCAN": 3.35}, {"member": "a dangling bond on Si, backed by three O, at H133, 6.1 Å into the amorphous SiO₂ from interface 1, Si(110) under nitrided SiO₂", "note": "Bare: In HSE06 the search found a lower electronic state for charge −1, whose energy is given without a relaxation of its own. Bare: In charge +1 the atoms ended in different forms in HSE06 and r²SCAN, so part of their difference is one of structure. Bare: In HSE06 a small part of charge −1 lies in the stack's own bands. Bare: In HSE06 charge −1 has a partly filled orbital.", "HSE06": 4.21, "HISS": 4.29, "r²SCAN": 4.22}], "agreement": {"margin": 0.05, "all methods": {"on_each_member's_sign": {"agree": 2, "disagree": 0}, "on_each_pair's_order": {"agree": 1, "disagree": 0}}, "HISS against HSE06": {"on_each_member's_sign": {"agree": 2, "disagree": 0}, "on_each_pair's_order": {"agree": 1, "disagree": 0}, "mean_difference": 0.085, "mean_absolute_difference_as_percent_of_the_mean_size": 2.2, "mean_absolute_difference_in_changes_between_members_as_percent_of_their_mean_size": 1.2}, "r²SCAN against HSE06": {"on_each_member's_sign": {"agree": 2, "disagree": 0}, "on_each_pair's_order": {"agree": 1, "disagree": 0}, "mean_difference": -0.015, "mean_absolute_difference_as_percent_of_the_mean_size": 0.7, "mean_absolute_difference_in_changes_between_members_as_percent_of_their_mean_size": 6.1}}}, {"quantity": "the energy that passivation takes up, in eV, with atoms exchanged with their elements and the Fermi level at mid-gap in Si", "methods_and_checks": ["Plane-wave PAW DFT, with waves that fade out about a cutoff of 510 eV and end at 561, the one k-point (¼, ¼, ¼) and 0.01 eV of Gaussian smearing. The meta-GGA r²SCAN and the screened hybrid HSE06 each relaxed all the atoms, at a fixed lattice. The learned potential PET-MAD proposed the forms. Each defect is in its lowest held charge, and a group such as OH is whole unless a note says otherwise. A layer's band edges are calculated apart, in the same functional on a k-mesh, and lined up by the potential at its inner atoms. They are the bulk material's, and lack a thin layer's confinement, though a monolayer's are those of the lone sheet. A crystal's have r²SCAN's shift from spin–orbit coupling, which nothing else has, and a glass's lie in the tails of its bands. Against 10 measured activation energies of H₂'s reaction with dangling bonds and of the H's loss, with zero-point terms, HSE06 was 0.35 eV off on average (16% of their size). That missed our marks, but beat predicting no change between like cases. The others' mean misses were: HISS 0.36 eV (17%), r²SCAN 0.39 eV (18%). At the Si and Ge of a channel, its barriers counted from H₂ in the gas were on average 0.33 eV too low (21%), and its energies to free an H atom 0.48 eV too high (18%). Some of the measured barriers count from H₂ dissolved in the oxide, which could move that first error by 0.1 eV (6%) either way. Those are all in Si, SiGe, SiC or SiO₂, and no other material's, passivant's or step's energy was checked. r²SCAN's anharmonic X–H stretches were on average 2.6% from 12 measured ones, some of them on free surfaces. That failed our check, as it did no better between like cases than predicting no change. Against 10 measured levels of dangling bonds at Si and SiC under SiO₂, HSE06 was 0.58 eV off on average (28% of the gap). That failed our check, as it did no better between like cases than predicting no change. On Si its +1/0 levels were on average 0.31 eV too low (28%), and its 0/−1 levels 0.13 eV too high (12%). On SiC those of a C adatom over a second-layer C, which may not be the measured centre, were 2.01 eV too high (62%). Against 46 measured levels of main-group defects in bulk crystals, placed in the middle of such stacks' channels, HSE06 gave a value for 43, and was 0.13 eV off on average (7% of the gap). That missed our marks, but beat predicting no change between like cases. Against 24 measured levels of transition metals placed likewise, HSE06 was 0.18 eV off on average (13% of the gap). That passed our check. Against 9 measured levels in insulators, which are less surely assigned, HSE06 gave a value for 7, and was 0.54 eV off on average (8% of the insulator's calculated gap), mostly too low. That missed our marks, but beat predicting no change between like cases. Against 36 measured valence offsets at insulators, HSE06 was 0.73 eV off on average (36% of their size), mostly too low. That missed our marks, but beat predicting no change between like cases. HSE06's isotropic hyperfine couplings were a median of 22% from 9 measured ones. That missed our marks, but beat predicting no change between like cases."], "members": [{"member": "a dangling bond on N, backed by two Si, at H131, 0.2 Å into the Si from interface 2, Si(110) under nitrided SiO₂", "note": "At mid-gap HSE06 has the charge +1 when bare, and 0 with the passivant. Bare: In HSE06's charge +1 and 0 every held start rebonded, so that the defect left the site at which it was made, or spread into the glass. A level to a charge that stayed includes that rearrangement, which needn't be undone when the carrier returns.", "HSE06": -1.12, "HISS": -1.21, "r²SCAN": -1.01}, {"member": "a dangling bond on Si, backed by three O, at H133, 6.1 Å into the amorphous SiO₂ from interface 1, Si(110) under nitrided SiO₂", "note": "Bare: In HSE06 the search found a lower electronic state for charge −1, whose energy is given without a relaxation of its own. Bare: In charge +1 the atoms ended in different forms in HSE06 and r²SCAN, so part of their difference is one of structure. Bare: In HSE06 a small part of charge −1 lies in the stack's own bands. Bare: In HSE06 charge −1 has a partly filled orbital.", "HSE06": -1.94, "HISS": -2.02, "r²SCAN": -1.88}], "agreement": {"margin": 0.05, "all methods": {"on_each_member's_sign": {"agree": 2, "disagree": 0}, "on_each_pair's_order": {"agree": 1, "disagree": 0}}, "HISS against HSE06": {"on_each_member's_sign": {"agree": 2, "disagree": 0}, "on_each_pair's_order": {"agree": 1, "disagree": 0}, "mean_difference": -0.085, "mean_absolute_difference_as_percent_of_the_mean_size": 5.6, "mean_absolute_difference_in_changes_between_members_as_percent_of_their_mean_size": 1.2}, "r²SCAN against HSE06": {"on_each_member's_sign": {"agree": 2, "disagree": 0}, "on_each_pair's_order": {"agree": 1, "disagree": 0}, "mean_difference": 0.085, "mean_absolute_difference_as_percent_of_the_mean_size": 5.6, "mean_absolute_difference_in_changes_between_members_as_percent_of_their_mean_size": 6.1}}}]}